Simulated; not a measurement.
{"material": "amorphous B₃₂Ti₃₀Ta₂₃W₁₅", "nominal_atomic_percent": {"B": 32.0, "Ta": 23.0, "Ti": 30.0, "W": 15.0}, "how_its_cells_were_made": "The learned potential PET-MAD-S 1.6 cooled 6 melts of about 100 atoms (starting temperature 4400 to 4500 K) at 120 K/ps, with its pressure corrected to DFT's, to 45% of their starting temperature, and then to 300 K in a few ps. VASP, in r²SCAN at one k-point, without spin, then relaxed each glass's atoms and volume at 0 K. So fast a quench leaves more disorder than a real glass has, and the composition may really crystallise or unmix.", "cell": "Number 6 of 6. One cell's values scatter about the glass's.", "atoms_in_the_cell": {"B": 33, "Ta": 23, "Ti": 30, "W": 15}, "structure": {"method": "A learned potential's quench, relaxed in r²SCAN by VASP.", "cubic_cell_side_angstrom": 11.124, "positions_angstrom": {"B": [[9.87, 10.96, 10.95], [4.89, 9.18, 1.66], [2.06, 10.16, 2.15], [3.14, 1.03, 9.83], [1.57, 4.45, 0.64], [10.77, 4.69, 2.95], [7.58, 6.65, 7.63], [5.9, 11.1, 3.91], [10.77, 2.82, 2.83], [7.4, 0.01, 7.46], [9.31, 5.13, 0.58], [2.83, 5.53, 4.6], [1.94, 2.16, 9.29], [0.01, 0.99, 6.62], [4.82, 9.05, 8.37], [7.19, 5.81, 6.11], [1.52, 4.71, 5.36], [5.4, 3.24, 4.53], [7.55, 5.31, 0.94], [8.29, 7.32, 3.59], [3.4, 7.97, 7.87], [7.21, 2.3, 1.07], [0.84, 10.55, 6.2], [8.55, 9.95, 2.32], [10.5, 7.66, 5.79], [5.53, 7.7, 4.68], [9.76, 1.61, 10.47], [9.3, 7.77, 10.13], [1.68, 10.03, 0.45], [5.24, 3.43, 6.36], [8.77, 2.17, 8.84], [3.88, 5.02, 9.32], [8.93, 2.08, 4.09]], "Ta": [[1.6, 4.39, 9.54], [3.88, 2.83, 8.37], [9.74, 9.93, 6.34], [0.09, 8.95, 10.2], [6.03, 9.77, 5.91], [1.09, 8.49, 7.36], [6.64, 2.42, 8.07], [8.65, 3.92, 2.52], [10.66, 3.45, 5.04], [3.41, 5.58, 0.56], [7.45, 3.66, 5.38], [1.48, 1.29, 2.58], [3.1, 5.55, 7.19], [6.42, 11.1, 1.64], [7.6, 0.58, 10.1], [0.77, 6.55, 4.15], [3.25, 3.27, 4.99], [0.81, 0.83, 10.82], [5.74, 4.42, 10.59], [1.51, 3.01, 6.97], [10.92, 9.83, 1.71], [3.32, 10.08, 6.66], [2.87, 8.27, 0.96]], "Ti": [[8.91, 1.62, 6.53], [0.52, 6.36, 1.12], [1.35, 9.41, 4.24], [10.37, 5.68, 9.84], [4.23, 1.63, 2.89], [3.93, 10.1, 3.57], [9.27, 1.14, 1.63], [7.37, 9.03, 8.51], [1.55, 0.3, 8.15], [4.71, 7.1, 9.65], [6.79, 5.89, 3.49], [5.12, 0.12, 8.55], [2.91, 9.61, 9.6], [8.3, 9.38, 0.16], [5.25, 1.24, 5.71], [7.6, 6.4, 9.98], [5.24, 4.1, 2.26], [9.77, 8.75, 3.85], [3.96, 6.86, 3.07], [8.07, 11.0, 4.3], [9.82, 11.07, 8.71], [5.85, 7.03, 1.02], [5.31, 1.74, 10.79], [3.25, 7.71, 5.43], [0.23, 5.7, 6.99], [2.91, 2.71, 0.42], [9.29, 5.87, 4.94], [8.91, 7.17, 1.52], [10.65, 0.56, 4.32], [8.77, 4.45, 7.74]], "W": [[7.88, 7.93, 5.65], [5.92, 4.99, 7.91], [10.88, 3.36, 0.69], [2.11, 0.9, 5.23], [10.85, 2.61, 8.77], [3.61, 11.09, 0.78], [1.77, 4.17, 2.78], [6.72, 8.79, 3.05], [5.61, 9.43, 10.62], [4.99, 5.42, 5.22], [2.0, 6.95, 9.51], [9.61, 7.47, 7.95], [8.33, 3.46, 10.63], [5.52, 7.4, 6.99], [6.83, 2.01, 3.31]]}}, "density": {"method": "The volume that VASP's r²SCAN gave after the learned potential's quench.", "known_error": "Against 31 measured amorphous metals it was 3% high on average, and its root-mean-square error in a change was 9%.", "g_per_cm3": 10.5}, "resistivity": {"method": "Calculated by the Kubo–Greenwood formula, in r²SCAN without spin, by our plane-wave PAW DFT code, at 500 eV on a shifted 3×3×3 mesh. The formula's delta function is broadened to a half-width of 0.1 eV at 1/e of its height. The conductivity is averaged over the axes. The structure is VASP's relaxed one, with no thermal motion, so the temperature enters only by the Fermi function. Spin–orbit coupling, localisation beyond the cell, and a real sample's impurities, voids and surfaces are left out.", "known_error": "It narrowly missed our bar on 93 measured amorphous metals with under 40% of Mn, Fe and Co. It was about 10% low on average, and the root-mean-square error of the logarithm was 26% (32% among films), against 53% for one constant. By a split made afterwards, the 71 that are based on transition metals give 21% against 28%, with 83% of clearly different pairs in the right order, where our bar is 85%. All ten that measure over 300 µΩ cm came out at 0.4 to 0.7 of that. Only one of the 93 held nitrogen, and none was a boride or phosphide of an early transition metal.", "at_300_k_microohm_cm": 193.0, "at_other_broadenings_microohm_cm": {"0.05 eV": 211.0, "0.2 eV": 192.0, "0.4 eV": 185.0}, "notes_on_the_results": {"cautions": ["Among the checked alloys that were calculated at 100 to 200 µΩ cm, one constant did as well as this method (22%), so a small difference from another such alloy may not be real."]}}, "density_of_states": {"method": "Our sums over the same levels, in r²SCAN without spin, by our plane-wave PAW DFT code, each broadened by exp(−x²/s²) with s = 0.15 eV, and counting both spins.", "known_error": "It wasn't checked against measurements. A measured Sommerfeld coefficient is larger than the bare one, by the electrons' coupling to vibrations and spins.", "at_the_fermi_level_per_ev_and_atom": 0.58}, "run_times": ["r²SCAN ground state and Kubo–Greenwood sums in our DFT code (101 atoms): 167 s on 16 vCPUs (AMD EPYC)."]}